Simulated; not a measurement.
{"material": "A free film of wurtzite (P6₃mc) GaN with (10-10) faces, 6 layers of cations thick, with its lattice free, bare", "series": ["A free film of wurtzite (P6₃mc) GaN with (10-10) faces, 6 layers of cations thick, bare. What changes is the strain.", "A free film of a compound in the phase wurtzite (P6₃mc) with (10-10) faces, 6 layers of cations thick, with its lattice free, bare. What changes is the compound."], "method": "Plane-wave PAW DFT in VASP 6.6.1, with static nuclei and a 600 eV cutoff, on a neutral periodic film of Ga12N12 with 14 Å of vacuum and a dipole correction. It was cut from the crystal's r²SCAN+rVV10 structure (indexed on a cell of 3.185, 3.185 and 5.188 Å at 90.0°, 90.0° and 120.0°), with a face of 3.185 × 5.188 Å at 90.0°. Energies are on a 3×3 k-mesh that is shifted off Γ. Levels are on a 6×4 one with Γ, which can miss a band's edge, and so are HSE06's energies, as differences from r²SCAN+rVV10's. One-shot HSE06 is HSE06's energy and levels on r²SCAN+rVV10's orbitals, without self-consistency. There is no vibrational energy, substrate or electrode. It began as the film that was found at that lattice with the help of the learned potential PET-MAD, whose search is in its own record, and r²SCAN+rVV10 then relaxed its atoms and its face's cell, with steps from PET-MAD. Areas are those before that, and its bonds are compared with the crystal's with that strain undone. Every atom was free, with no symmetry. The other functionals' values are single points on that structure and on its crystal's. By our own marks, a film keeps its phase if at most a twentieth of its middle layers' bonds break, as few are new, and as vectors they lie within 0.28 Å of the crystal's on average. A bond that moves by over 1.2 Å counts as broken.", "known_errors": ["r²SCAN+rVV10's bare surface energies, as means over Wulff shapes, against 17 measured on oxides, nearly all by calorimetry on powders: 28% off on average (our mark is 25%), and 7 are too large in size; the changes between them are 79% off (mark 50%), and 37 of 49 go the right way. This missed our marks. The measurements disagree too: monoclinic ZrO2 has 3.45 J/m² by its heat of solution (Radha et al., 2009), and 1.93 by that of adsorbing water (Drazin and Castro, 2015).", "r²SCAN+rVV10's shifts of the outer atoms, against 18 from diffraction on TiO2, Al2O3, MgO and ZnO: 64% off on average (our mark is 40%), and 12 are too large in size; 16 of 18 have the right sign. This missed our marks.", "The crystals' ionisation energies in HSE06, one-shot or self-consistent, against 9 from photoemission on oxides and GaN: 7% off on average (our mark is 10%), and 3 are too large in size; the changes between them are 71% off (mark 50%), and 24 of 27 go the right way. This missed our marks.", "A search with twice the effort, from another seed, found a lower form, by over 0.02 J/m², in 0 of 40 bare films that keep their phase. The largest gain was 0.00 J/m², or 0% of their mean surface energy.", "The records give the forms so found, but a film with no such start may have missed as much.", "In PBEsol, Quantum ESPRESSO's energies for each area differ from VASP's by 1.1% on average, in 82 of our bare films.", "On average over the 22 of our bare GaN films that had both, one-shot HSE06 differs from self-consistent HSE06 by 0.2% in the energy for each area, +0.15 eV (+2.4%) in the ionisation energy and -0.00 eV (-0.1%) in the gap."], "thickness_at_the_crystal's_density_nm": 1.65, "r²SCAN+rVV10_phase": "Of the 24 bonds that its middle has as cut, it has broken 0, and it has made 0 new. As vectors they lie 0.02 Å from the crystal's. The coordination there is 4.0. So it keeps its phase.", "energies": {"about": "The film's energy over that of its crystal, for the area of its two faces, so it's their mean.", "surface_energy_J_per_m2": {"r²SCAN+rVV10": 2.091, "r²SCAN": 1.864, "PBEsol": 1.767, "LDA": 1.934, "one-shot HSE06": 1.786, "spread_as_percent_of_the_main_value": 15}, "the_compound's_usual_phase": "wurtzite (P6₃mc)", "the_film's_energy_over_that_phase's_crystal_meV_per_cation": {"r²SCAN+rVV10": 359.4, "r²SCAN": 320.4, "PBEsol": 303.7, "LDA": 332.4, "one-shot HSE06": 307.0}}, "r²SCAN+rVV10_stress": {"principal_strains_percent": [0.69, 0.28], "energy_gained_by_freeing_the_lattice_meV_per_cation": 0.8}, "r²SCAN+rVV10_polarisation": {"cations'_mean_shift_against_the_anions_along_x_y_and_the_normal_A": {"in_the_crystal": [0.0, 0.64, 0.0], "in_the_film's_middle": [0.0, 0.643, 0.0]}, "about_that_shift": "The film's is the crystal's, plus the mean change in each middle cation's offset from the centre of the 5 anions that are its nearest in the unstrained crystal.", "that_shift_in_the_middle_along_the_crystal's_as_percent_of_it": 100}, "levels_eV": {"the_top's_vacuum_over_the_bottom's": {"r²SCAN+rVV10": 0.0, "r²SCAN": 0.0, "PBEsol": 0.0, "LDA": 0.0}, "about_the_edges": "Against the vacuum beside each face. The film's own edges are its last filled and first empty levels, wherever in the film they lie. The crystal's edges are those of the bulk, placed by the mean potential at the middle layers' cations, so they leave out surface states and confinement.", "the_film's_own_edges": {"r²SCAN+rVV10": {"top": {"ionisation_energy": 5.94, "electron_affinity": 3.96}, "bottom": {"ionisation_energy": 5.94, "electron_affinity": 3.96}, "gap": 1.98}, "one-shot HSE06": {"top": {"ionisation_energy": 6.51, "electron_affinity": 3.64}, "bottom": {"ionisation_energy": 6.51, "electron_affinity": 3.64}, "gap": 2.87}}, "the_crystal's_edges": {"r²SCAN+rVV10": {"top": {"ionisation_energy": 6.04, "electron_affinity": 3.76}, "bottom": {"ionisation_energy": 6.04, "electron_affinity": 3.76}, "gap": 2.28}, "one-shot HSE06": {"top": {"ionisation_energy": 6.59, "electron_affinity": 3.43}, "bottom": {"ionisation_energy": 6.59, "electron_affinity": 3.43}, "gap": 3.16}}}, "r²SCAN+rVV10_structure": {"about": "Coordinations are Hoppe's effective ones, with their weighted bond lengths. An anion's charge is Bader's, with its hydrogens'. A face's anions are those down to 1.2 Å under its outer layer of cations.", "space_group_within_0.05_A": "Pmc2_1", "its_cut_leaves_two_like_faces": true, "the_crystal": {"coordination": 4.0, "bond_A": 1.949, "bader_charge_e": 1.62, "anions": ["2 N on 4 cations at 1.95 Å, -1.62 e"]}, "layers_of_cations_from_the_top": {"coordination": [3.4, 4.0, 4.0, 4.0, 4.0, 3.4], "bond_A": [1.905, 1.954, 1.952, 1.952, 1.954, 1.905], "bader_charge_e": [1.57, 1.61, 1.62, 1.62, 1.61, 1.57]}, "spacings_between_them_A": [2.672, 2.734, 2.74, 2.734, 2.672], "their_changes_from_the_crystal's_percent": [-3.1, -0.9, -0.6, -0.9, -3.1], "each_face's_anions_and_any_foreign_ones_inside": {"top": ["1 N on 3 cations at 1.87 Å, -1.54 e", "1 N on 4 cations at 1.95 Å, -1.58 e"], "bottom": ["1 N on 3 cations at 1.87 Å, -1.54 e", "1 N on 4 cations at 1.95 Å, -1.58 e"]}, "cell_A": [[3.206, 0.0, 0.0], [-0.001, 5.203, 0.0], [0.0, 0.0, 28.6]], "fractional_positions": {"N": "0.9930 0.8739 0.7549; 0.4931 0.3695 0.7248; 0.4932 0.8760 0.6598; 0.9932 0.3741 0.6282; 0.9933 0.8758 0.5637; 0.4933 0.3757 0.5322; 0.4934 0.8757 0.4678; 0.9934 0.3759 0.4363; 0.9934 0.8744 0.3718; 0.4934 0.3764 0.3402; 0.4932 0.8700 0.2752; 0.9931 0.3745 0.2451", "Ga": "0.9932 0.5280 0.7465; 0.4930 0.9935 0.7274; 0.4933 0.5019 0.6584; 0.9933 0.9962 0.6286; 0.9934 0.5000 0.5636; 0.4934 0.9992 0.5322; 0.4935 0.4993 0.4678; 0.9935 0.0001 0.4364; 0.9935 0.4965 0.3714; 0.4935 0.0023 0.3416; 0.4932 0.4941 0.2726; 0.9934 0.0286 0.2535"}}, "run_times": ["a crystal's r²SCAN+rVV10 relaxation in VASP, with steps from PET-MAD (4 atoms): 391 s on 8 vCPUs (AMD EPYC).", "a search of the faces with the learned potential PET-MAD, 3 runs (24 atoms): 91 to 303 s each on 16 vCPUs (AMD EPYC, Intel Xeon).", "a film's r²SCAN+rVV10 relaxation in VASP, with steps from PET-MAD, 3 runs (24 atoms): 318 to 546 s each on 16 vCPUs (AMD EPYC).", "relaxations with the learned potential PET-MAD, 2 runs (24 atoms): 16 to 24 s each on 8 vCPUs (AMD EPYC, Intel Xeon).", "a film's single points in VASP, in r²SCAN+rVV10, r²SCAN, PBEsol and the LDA, with Bader's charges by critic2 (24 atoms): 442 s on 16 vCPUs (AMD EPYC).", "a film's one-shot HSE06 single point in VASP, after one in r²SCAN+rVV10 (24 atoms): 852 s on 16 vCPUs (AMD EPYC).", "a crystal's single points in VASP, in r²SCAN+rVV10, r²SCAN, PBEsol and the LDA, with Bader's charges by critic2, 2 runs (4 atoms): 149 to 286 s each on 8 vCPUs (AMD EPYC).", "a crystal's one-shot HSE06 single point in VASP, after one in r²SCAN+rVV10, 2 runs (4 atoms): 320 to 373 s each on 8 vCPUs (AMD EPYC)."]}